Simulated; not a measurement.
{"subject": "A step of wet etching: the Hf–O bond of Hf(OH)₃–OHf(OH)₃, attacked in water by HF₂⁻ with NH₄⁺, with 3 further water molecules", "context": "The cluster is a free molecule that stands for one site of HfO₂, with no lattice to hold it. A metal starts with at most four neighbours here, fewer than it has in many solids, and so may react far more easily than its film. Its levels include its uptake of water, which is taken to be fast, so they aren't like for like with a nonmetal's. It can take up only the case's own few waters, which it shares with any second metal, so it may still have too few. The etchant is met in buffered HF. Clusters and etchants are crossed systematically, so this needn't be a workable etch, and one step's rate isn't a film's etch rate.", "cluster_smiles": "[OH][Hf]([OH])([OH])[O:2][Hf:1]([OH])([OH])[OH]", "etchant_smiles": "[F-:3].F.[NH4+]", "numbered_atoms": "1 is the centre, 2 leaves it, and 3 or an atom like it attacks. Protons on N, O, S and halogens are free to move, so the names are of the starting forms.", "total_charge": 0, "method": {"search": "A learned potential (OrbMol-v2), with a correction for the solvent that we fitted to DFT, searched at random for the complexes, intermediates and saddles, with protons passing directly or by way of the other molecules. It kept only paths on which the named etchant breaks the named bond, though a water may bind the centre too, and which leave the cluster's other bonds whole. So an attack by another of the molecules, on another bond or on a capping group may be faster. It also left out structures with a further bridge to a metal, which can be much lower. Most of that search ran on a quicker network that we taught to copy the potential, which then refined the lowest. A second search tried more of the waters on each metal, and other ways of sharing them and their protons, at the minima and saddles of the likelier paths, and a third did so again at those that then seemed to decide the barrier. DFT converged those that seemed clearly lower, and ωB97M-V chose among them. B3LYP-D4 binds each of a metal's ligands about 10 kJ/mol more weakly than ωB97M-V. That, and its liking for H₃O⁺, were then allowed for in choosing those forms, the paths and the side wells. All structures are closed shells, so no path by way of radicals, or of the solid's own electrons and holes, was searched.", "structures_and_vibrations": "B3LYP-D4 in PySCF, in a C-PCM continuum of water with SMD's radii (but at least 2 Å for metals), then converged the lowest candidates, followed each saddle downhill to both its ends by relaxations in short steps, and gave the vibrations, by differences of its forces. Its basis is def2-SVP on H to F, and def2-TZVP on heavier atoms without the main groups' f functions, with diffuse functions on N, chalcogens and halogens. Every structure, vibration and energy here is from DFT or beyond. ", "energies": "Final energies are single points by PySCF, in the def2-TZVPD basis with density fitting, in SMD's continuum of water at 25 °C, with SMD18's radii for Br and I and at least 2 Å for each metal. Elements past Kr have def2's scalar-relativistic core potentials, and there is no other relativity, no spin–orbit coupling and no counterpoise correction. The second continuum is C-PCM, with 1.2 times the van der Waals radii (1.32 Å for H, and at least 2.4 Å for metals) and no surface tensions. The values in a vacuum are on the same structures. There most ions with two or more negative charges don't bind their last electrons, which only the basis holds in. CCSD(T) is a composite estimate of its basis limit in a vacuum, with ωB97M-V's solvation energy added: Hartree–Fock in quadruple zeta, MP2's correlation extrapolated from triple and quadruple zeta (both by PySCF), and Psi4's DLPNO-CCSD(T) less its local MP2 in triple zeta, with its normal cut-offs, but for a tight one on pairs and looser ones on triples. The bases are jun-cc-pV(n+d)Z for H, B to F and Al to Cl, cc-pwCVnZ for the d block, and aug-cc-pwCVnZ less its highest diffuse shell for the heavier p block, with core potentials from Cu on. The d block's outer cores and the heavier p block's d shells are correlated, and other cores are frozen. On 14 small reactions of ours, the local approximation was 0.014 eV (0.6% of their mean size) from canonical CCSD(T) on average, and at most 0.04 eV (3%), and bound every complex a little too weakly.", "charges_and_bond_orders": "Charges, Wiberg's bond orders (both in intrinsic atomic orbitals) and frontier levels are ωB97M-V's in SMD. Atoms are numbered by their lines in that point's own structure, and angles are in degrees.", "free_energies": "A free energy adds to each method's energy the zero-point and thermal terms of a rigid rotor and harmonic oscillator, with Grimme's free-rotor entropy for soft modes, at 1 mol/L. Each state is the lowest arrangement that was found for it, with no symmetry number or entropy of conformers, so values are for one bond. Changes of conformer and of hydrogen bonds, the moves of protons away from an intermediate's centre or within the reactants' and products' complexes, and a metal's uptake of water are all taken to be fast.", "barriers_and_rates": "The barrier is the largest rise in free energy along the path, from the separate reactants, their complex, or any intermediate that is reached before that rise's top. B3LYP-D4, with estimated thermal terms, judges which minima off the path are so reached. But where such a minimum seemed deep enough to raise the barrier, and its way in lay within about 30 kJ/mol of that top, ωB97M-V at 25 °C settles it for all methods. Every method's barrier is along the path that is lowest by ωB97M-V, which needn't be its own lowest. Rates are Eyring's, with no tunnelling or recrossing. The continuum is that of pure water at 25 °C at every temperature, which is a rough stand-in for a hot or concentrated bath, and its own entropy is counted in the energy. Bringing molecules together costs a gas's entropy here, so a barrier from the separate reactants probably grows too fast with temperature, by roughly 15 kJ/mol in 100 K, and these rates give no reliable activation energy."}, "known_errors": "These calculations missed their check against measurements, in every method. On 31 measured rates of molecules in water, ωB97M-V's barriers are 13 kJ/mol (17%) off on average, which is over a hundredfold in rate. It orders 49 of 53 clearly different pairs of molecules' rates rightly, but its differences are about as far off as the measured ones are large. Against 19 etch rates of Si, Ge and their compounds, each taken as one site's barrier, it's 27 kJ/mol (30%) off, and orders only 16 of 21 clear pairs rightly, so it doesn't predict selectivities. Its 22 activation energies are 30 kJ/mol (51%) too low on average. No molecule tested an oxidation, fluoride's attack on Si, or any bond of Si or Ge but Si–O, and nothing tested HfO₂, ZrO₂, a low-k film or any III–V compound but AlN. For metals, ωB97M-V's barriers are 15 kJ/mol (29%) too low on average for eight exchanges on dissolved Al and Ga. Against nine etch rates of metals' oxides they are 44 (54%) too low, and order only 8 of 14 clear pairs rightly. In our own tests, three new searches in place of the one, with an earlier and less thorough way of following them up, moved 102 barriers by 4 kJ/mol (6%) on average, 13 of them by over 10, and by at most 26. Converging and vibrating the structures again in a triple-zeta basis on every atom moved 21 smaller cases' barriers by 1.2 kJ/mol (1.4%) on average, and by at most 4. The forces leave out the grid's response. Adding it, on a finer grid, moved 34 structures' free energies by 0.3 kJ/mol on average (0.4% of a typical barrier), and by at most 3.", "separate_reactants": {"about": "The zero of every level is the cluster alone at 1 mol/L, and the etchant together with its waters at 1 mol/L, each in the continuum. That leaves out the coming together of HF₂⁻ and NH₄⁺ from a dilute bath, whose free energy is +11 kJ/mol by ωB97M-V at 1 mol/L, from three waters round each. Its metal has taken up no more water there, so the other levels include any that it then binds.", "cluster": {"centre": "Hf6", "centre's_charge": 1.86, "centre's_neighbours": [{"atoms": "Hf6–O5", "group": "O(Hf), which leaves", "length_ang": 1.968, "bond_order": 0.92, "charge": -0.86, "hydrogen_bonds_accepted": 0}, {"atoms": "Hf6–O7", "group": "OH", "length_ang": 1.984, "bond_order": 0.88, "charge": -0.87, "hydrogen_bonds_accepted": 0, "angle_from_the_leaving_atom": 113}, {"atoms": "Hf6–O8", "group": "OH", "length_ang": 2.009, "bond_order": 0.8, "charge": -0.87, "hydrogen_bonds_accepted": 1, "angle_from_the_leaving_atom": 103}, {"atoms": "Hf6–O9", "group": "OH", "length_ang": 1.998, "bond_order": 0.85, "charge": -0.88, "hydrogen_bonds_accepted": 0, "angle_from_the_leaving_atom": 109}], "highest_filled_eV": -10.87, "lowest_empty_eV": 0.514}, "etchant_with_its_waters": {"molecules": "HF₂⁻ + NH₄⁺ + 3 H₂O", "highest_filled_eV": -11.541}}, "mechanism": "binding first: the metal takes a new group, beside its waters or in place of one, and the bond breaks afterwards", "lowest_path_found": [{"point": "the reactants' complex", "molecules": "Hf₂H₁₃O₁₀⁺ + 2 F⁻ + NH₄⁺", "free_energy_at_25_C_kJ_per_mol": {"ωB97M-V": -91.8, "PBE0-D3(BJ)": -74.1, "r²SCAN-D4": -93.7, "LC-ωPBE-D3(BJ)": -90.3, "ωB97M-V in C-PCM": -126.1}, "energy_without_thermal_terms_by_ωB97M-V_kJ_per_mol": -177.4, "centre": "Hf6", "centre's_charge": 1.71, "centre's_neighbours": [{"atoms": "Hf6–O5", "group": "O(Hf), which leaves", "length_ang": 1.993, "bond_order": 0.87, "charge": -0.85, "hydrogen_bonds_accepted": 0}, {"atoms": "Hf6–O7", "group": "OH₂", "length_ang": 2.297, "bond_order": 0.33, "charge": -0.74, "hydrogen_bonds_accepted": 0, "angle_from_the_leaving_atom": 158}, {"atoms": "Hf6–O8", "group": "OH₂", "length_ang": 2.256, "bond_order": 0.37, "charge": -0.74, "hydrogen_bonds_accepted": 0, "angle_from_the_leaving_atom": 86}, {"atoms": "Hf6–O9", "group": "OH₂", "length_ang": 2.269, "bond_order": 0.35, "charge": -0.73, "hydrogen_bonds_accepted": 0, "angle_from_the_leaving_atom": 88}, {"atoms": "Hf6–O14", "group": "OH", "length_ang": 2.012, "bond_order": 0.84, "charge": -0.87, "hydrogen_bonds_accepted": 0, "angle_from_the_leaving_atom": 104}, {"atoms": "Hf6–O15", "group": "OH", "length_ang": 2.011, "bond_order": 0.84, "charge": -0.87, "hydrogen_bonds_accepted": 0, "angle_from_the_leaving_atom": 103}]}, {"point": "held point 1", "what": "No clearly lower saddle was found for this part, in which Hf6–F10 forms. So B3LYP-D4 held that bond at a series of lengths, and relaxed each structure from its neighbour, starting from an arrangement that the learned potential had searched for. This is that scan's highest point.", "scan's_lengths_ang": [2.09, 2.22, 2.37, 2.54, 2.7, 2.86, 3.03, 3.2, 3.36], "scan's_B3LYP-D4_energies_above_a_minimum_with_the_bond_whole_kJ_per_mol": [17.7, 19.2, 28.9, 41.4, 50.6, 58.3, 64.6, 66.7, 66.5], "free_energy_at_25_C_kJ_per_mol": {"ωB97M-V": -77.7, "PBE0-D3(BJ)": -56.9, "r²SCAN-D4": -78.9, "LC-ωPBE-D3(BJ)": -77.0, "ωB97M-V in C-PCM": -109.4}, "energy_without_thermal_terms_by_ωB97M-V_kJ_per_mol": -165.7, "centre": "Hf6", "centre's_charge": 1.8, "centre's_neighbours": [{"atoms": "Hf6–O5", "group": "OH(Hf), which leaves", "length_ang": 2.135, "bond_order": 0.52, "charge": -0.82, "hydrogen_bonds_accepted": 0}, {"atoms": "Hf6–O7", "group": "OH", "length_ang": 2.011, "bond_order": 0.84, "charge": -0.88, "hydrogen_bonds_accepted": 0, "angle_from_the_leaving_atom": 86}, {"atoms": "Hf6–O8", "group": "OH₂", "length_ang": 2.245, "bond_order": 0.38, "charge": -0.72, "hydrogen_bonds_accepted": 0, "angle_from_the_leaving_atom": 81}, {"atoms": "Hf6–O9", "group": "OH", "length_ang": 2.005, "bond_order": 0.84, "charge": -0.9, "hydrogen_bonds_accepted": 0, "angle_from_the_leaving_atom": 132}, {"atoms": "Hf6–F10", "group": "F", "length_ang": 3.199, "bond_order": 0.05, "charge": -0.68, "hydrogen_bonds_accepted": 3, "angle_from_the_leaving_atom": 75}, {"atoms": "Hf6–O14", "group": "OH", "length_ang": 1.995, "bond_order": 0.88, "charge": -0.86, "hydrogen_bonds_accepted": 0, "angle_from_the_leaving_atom": 118}]}, {"point": "intermediate 1", "what": "an intermediate with the bond whole, and a new group other than water on the metal", "molecules": "Hf₂H₁₃O₁₀F + F⁻ + NH₄⁺", "free_energy_at_25_C_kJ_per_mol": {"ωB97M-V": -168.2, "PBE0-D3(BJ)": -138.2, "r²SCAN-D4": -160.4, "LC-ωPBE-D3(BJ)": -166.4, "ωB97M-V in C-PCM": -222.2}, "energy_without_thermal_terms_by_ωB97M-V_kJ_per_mol": -242.6, "centre": "Hf6", "centre's_charge": 1.75, "centre's_neighbours": [{"atoms": "Hf6–O5", "group": "OH(Hf), which leaves", "length_ang": 2.188, "bond_order": 0.45, "charge": -0.82, "hydrogen_bonds_accepted": 0}, {"atoms": "Hf6–O7", "group": "OH", "length_ang": 2.022, "bond_order": 0.82, "charge": -0.88, "hydrogen_bonds_accepted": 0, "angle_from_the_leaving_atom": 165}, {"atoms": "Hf6–O8", "group": "OH₂", "length_ang": 2.29, "bond_order": 0.34, "charge": -0.73, "hydrogen_bonds_accepted": 0, "angle_from_the_leaving_atom": 79}, {"atoms": "Hf6–O9", "group": "OH", "length_ang": 2.084, "bond_order": 0.63, "charge": -0.87, "hydrogen_bonds_accepted": 1, "angle_from_the_leaving_atom": 86}, {"atoms": "Hf6–F10", "group": "F", "length_ang": 2.032, "bond_order": 0.61, "charge": -0.62, "hydrogen_bonds_accepted": 0, "angle_from_the_leaving_atom": 84}, {"atoms": "Hf6–O14", "group": "OH", "length_ang": 2.048, "bond_order": 0.73, "charge": -0.85, "hydrogen_bonds_accepted": 1, "angle_from_the_leaving_atom": 95}], "imaginary_modes_counted_as_real_per_cm": ["45i", "23i"]}, {"point": "saddle 1", "what": "Between the two ends of its descents, Hf6–F10 forms.", "unstable_mode_per_cm": "97i", "that_mode_mostly_changes": ["Hf6–F10"], "free_energy_at_25_C_kJ_per_mol": {"ωB97M-V": -126.0, "PBE0-D3(BJ)": -91.4, "r²SCAN-D4": -119.0, "LC-ωPBE-D3(BJ)": -120.5, "ωB97M-V in C-PCM": -178.9}, "energy_without_thermal_terms_by_ωB97M-V_kJ_per_mol": -218.4, "centre": "Hf6", "centre's_charge": 1.75, "centre's_neighbours": [{"atoms": "Hf6–O5", "group": "OH(Hf), which leaves", "length_ang": 2.177, "bond_order": 0.46, "charge": -0.83, "hydrogen_bonds_accepted": 0}, {"atoms": "Hf6–O7", "group": "OH", "length_ang": 2.12, "bond_order": 0.56, "charge": -0.86, "hydrogen_bonds_accepted": 2, "angle_from_the_leaving_atom": 82}, {"atoms": "Hf6–O8", "group": "OH₂", "length_ang": 2.342, "bond_order": 0.3, "charge": -0.73, "hydrogen_bonds_accepted": 0, "angle_from_the_leaving_atom": 117}, {"atoms": "Hf6–O9", "group": "OH", "length_ang": 2.033, "bond_order": 0.79, "charge": -0.89, "hydrogen_bonds_accepted": 0, "angle_from_the_leaving_atom": 95}, {"atoms": "Hf6–F10", "group": "F", "length_ang": 2.825, "bond_order": 0.11, "charge": -0.71, "hydrogen_bonds_accepted": 3, "angle_from_the_leaving_atom": 62}, {"atoms": "Hf6–F11", "group": "F", "length_ang": 2.018, "bond_order": 0.64, "charge": -0.6, "hydrogen_bonds_accepted": 0, "angle_from_the_leaving_atom": 161}, {"atoms": "Hf6–O14", "group": "OH", "length_ang": 2.066, "bond_order": 0.7, "charge": -0.82, "hydrogen_bonds_accepted": 1, "angle_from_the_leaving_atom": 81}]}, {"point": "intermediate 2", "what": "an intermediate with the bond whole, and a new group other than water on the metal", "molecules": "Hf₂H₁₁O₉F₂⁻ + NH₄⁺ + H₂O", "free_energy_at_25_C_kJ_per_mol": {"ωB97M-V": -183.1, "PBE0-D3(BJ)": -147.1, "r²SCAN-D4": -172.7, "LC-ωPBE-D3(BJ)": -177.9, "ωB97M-V in C-PCM": -235.3}, "energy_without_thermal_terms_by_ωB97M-V_kJ_per_mol": -267.4, "centre": "Hf6", "centre's_charge": 1.75, "centre's_neighbours": [{"atoms": "Hf6–O5", "group": "OH(Hf), which leaves", "length_ang": 2.187, "bond_order": 0.43, "charge": -0.81, "hydrogen_bonds_accepted": 0}, {"atoms": "Hf6–O7", "group": "OH", "length_ang": 2.086, "bond_order": 0.65, "charge": -0.89, "hydrogen_bonds_accepted": 1, "angle_from_the_leaving_atom": 81}, {"atoms": "Hf6–O9", "group": "OH", "length_ang": 2.02, "bond_order": 0.83, "charge": -0.88, "hydrogen_bonds_accepted": 0, "angle_from_the_leaving_atom": 174}, {"atoms": "Hf6–F10", "group": "F", "length_ang": 2.074, "bond_order": 0.52, "charge": -0.61, "hydrogen_bonds_accepted": 1, "angle_from_the_leaving_atom": 82}, {"atoms": "Hf6–F11", "group": "F", "length_ang": 2.063, "bond_order": 0.55, "charge": -0.61, "hydrogen_bonds_accepted": 1, "angle_from_the_leaving_atom": 90}, {"atoms": "Hf6–O14", "group": "OH", "length_ang": 2.105, "bond_order": 0.59, "charge": -0.87, "hydrogen_bonds_accepted": 1, "angle_from_the_leaving_atom": 87}]}, {"point": "saddle 2", "what": "Between the two ends of its descents, Hf6–O5 breaks.", "unstable_mode_per_cm": "83i", "that_mode_mostly_changes": ["O5–Hf6"], "free_energy_at_25_C_kJ_per_mol": {"ωB97M-V": -130.5, "PBE0-D3(BJ)": -96.3, "r²SCAN-D4": -125.8, "LC-ωPBE-D3(BJ)": -125.8, "ωB97M-V in C-PCM": -184.7}, "energy_without_thermal_terms_by_ωB97M-V_kJ_per_mol": -224.9, "centre": "Hf6", "centre's_charge": 1.78, "centre's_neighbours": [{"atoms": "Hf6–O5", "group": "OH(Hf), which leaves", "length_ang": 2.952, "bond_order": 0.11, "charge": -0.85, "hydrogen_bonds_accepted": 1}, {"atoms": "Hf6–O7", "group": "OH", "length_ang": 2.094, "bond_order": 0.6, "charge": -0.87, "hydrogen_bonds_accepted": 1, "angle_from_the_leaving_atom": 80}, {"atoms": "Hf6–O8", "group": "OH₂", "length_ang": 2.356, "bond_order": 0.29, "charge": -0.74, "hydrogen_bonds_accepted": 0, "angle_from_the_leaving_atom": 55}, {"atoms": "Hf6–O9", "group": "OH", "length_ang": 2.14, "bond_order": 0.53, "charge": -0.84, "hydrogen_bonds_accepted": 2, "angle_from_the_leaving_atom": 69}, {"atoms": "Hf6–F10", "group": "F", "length_ang": 2.024, "bond_order": 0.61, "charge": -0.62, "hydrogen_bonds_accepted": 0, "angle_from_the_leaving_atom": 76}, {"atoms": "Hf6–F11", "group": "F", "length_ang": 2.037, "bond_order": 0.6, "charge": -0.62, "hydrogen_bonds_accepted": 0, "angle_from_the_leaving_atom": 131}, {"atoms": "Hf6–O15", "group": "OH", "length_ang": 2.043, "bond_order": 0.79, "charge": -0.89, "hydrogen_bonds_accepted": 0, "angle_from_the_leaving_atom": 148}]}, {"point": "the products' complex", "molecules": "HfH₈O₆ + HfH₅O₄F₂⁻ + NH₄⁺", "free_energy_at_25_C_kJ_per_mol": {"ωB97M-V": -163.7, "PBE0-D3(BJ)": -133.3, "r²SCAN-D4": -157.5, "LC-ωPBE-D3(BJ)": -162.5, "ωB97M-V in C-PCM": -219.8}, "energy_without_thermal_terms_by_ωB97M-V_kJ_per_mol": -244.1, "centre": "Hf6", "centre's_charge": 1.78, "centre's_neighbours": [{"atoms": "Hf6–O5", "group": "OH(Hf), which leaves", "length_ang": 4.272, "bond_order": 0, "charge": -0.86, "hydrogen_bonds_accepted": 1}, {"atoms": "Hf6–O7", "group": "OH", "length_ang": 2.119, "bond_order": 0.56, "charge": -0.85, "hydrogen_bonds_accepted": 2}, {"atoms": "Hf6–O8", "group": "OH₂", "length_ang": 2.288, "bond_order": 0.34, "charge": -0.74, "hydrogen_bonds_accepted": 0}, {"atoms": "Hf6–O9", "group": "OH", "length_ang": 2.093, "bond_order": 0.61, "charge": -0.86, "hydrogen_bonds_accepted": 1}, {"atoms": "Hf6–F10", "group": "F", "length_ang": 2.025, "bond_order": 0.62, "charge": -0.61, "hydrogen_bonds_accepted": 0}, {"atoms": "Hf6–F11", "group": "F", "length_ang": 2.028, "bond_order": 0.61, "charge": -0.62, "hydrogen_bonds_accepted": 0}, {"atoms": "Hf6–O15", "group": "OH", "length_ang": 2.027, "bond_order": 0.8, "charge": -0.9, "hydrogen_bonds_accepted": 0}]}], "barrier": {"at_25_C_kJ_per_mol": {"ωB97M-V": 52.7, "PBE0-D3(BJ)": 50.9, "r²SCAN-D4": 47.0, "LC-ωPBE-D3(BJ)": 52.1, "ωB97M-V in C-PCM": 53.6}, "range_over_the_methods_kJ_per_mol": 6.6, "that_range_as_percent_of_ωB97M-V's_barrier": 13, "by_ωB97M-V_it_runs": "from intermediate 2 to saddle 2", "its_parts_by_ωB97M-V_kJ_per_mol": {"energy_in_a_vacuum": 54.0, "the_continuum": -11.5, "zero_point_energy": 2.6, "thermal_enthalpy": -5.5, "minus_T_times_entropy": 13.1}, "the_same_rise_by_the_structures'_B3LYP-D4_kJ_per_mol": 54.9}, "rates": [{"celsius": 25, "barrier_by_ωB97M-V_kJ_per_mol": 52.7, "log10_of_the_rate_per_second_with_1_mol_per_L_of_etchant_with_its_parts_together": {"ωB97M-V": 3.6, "PBE0-D3(BJ)": 3.9, "r²SCAN-D4": 4.6, "LC-ωPBE-D3(BJ)": 3.7, "ωB97M-V in C-PCM": 3.4}}, {"celsius": 80, "barrier_by_ωB97M-V_kJ_per_mol": 54.7, "log10_of_the_rate_per_second_with_1_mol_per_L_of_etchant_with_its_parts_together": {"ωB97M-V": 4.8, "PBE0-D3(BJ)": 5.0, "r²SCAN-D4": 5.6, "LC-ωPBE-D3(BJ)": 4.9, "ωB97M-V in C-PCM": 4.7}}], "another_path": {"mechanism": "binding first: the metal takes a new group, beside its waters or in place of one, and the bond breaks afterwards", "points": ["the reactants' complex", {"point": "saddle 3", "what": "Between the two ends of its descents, Hf6–F10 forms.", "unstable_mode_per_cm": "86i", "that_mode_mostly_changes": ["Hf6–F10"], "free_energy_at_25_C_kJ_per_mol": {"ωB97M-V": -70.2, "PBE0-D3(BJ)": -49.8, "r²SCAN-D4": -69.7, "LC-ωPBE-D3(BJ)": -67.6, "ωB97M-V in C-PCM": -114.3}, "energy_without_thermal_terms_by_ωB97M-V_kJ_per_mol": -151.0, "centre": "Hf6", "centre's_charge": 1.78, "centre's_neighbours": [{"atoms": "Hf6–O5", "group": "O(Hf), which leaves", "length_ang": 1.929, "bond_order": 1.04, "charge": -0.84, "hydrogen_bonds_accepted": 0}, {"atoms": "Hf6–O7", "group": "OH", "length_ang": 2.055, "bond_order": 0.72, "charge": -0.89, "hydrogen_bonds_accepted": 1, "angle_from_the_leaving_atom": 100}, {"atoms": "Hf6–O8", "group": "OH₂", "length_ang": 2.286, "bond_order": 0.33, "charge": -0.73, "hydrogen_bonds_accepted": 0, "angle_from_the_leaving_atom": 135}, {"atoms": "Hf6–O9", "group": "OH", "length_ang": 1.983, "bond_order": 0.92, "charge": -0.84, "hydrogen_bonds_accepted": 0, "angle_from_the_leaving_atom": 107}, {"atoms": "Hf6–F10", "group": "F", "length_ang": 2.947, "bond_order": 0.09, "charge": -0.68, "hydrogen_bonds_accepted": 3, "angle_from_the_leaving_atom": 81}, {"atoms": "Hf6–O14", "group": "OH₂", "length_ang": 2.199, "bond_order": 0.43, "charge": -0.73, "hydrogen_bonds_accepted": 0, "angle_from_the_leaving_atom": 91}]}, {"point": "intermediate 3", "what": "an intermediate with the bond whole, and a new group other than water on the metal", "molecules": "Hf₂H₁₃O₁₀F + F⁻ + NH₄⁺", "free_energy_at_25_C_kJ_per_mol": {"ωB97M-V": -142.8, "PBE0-D3(BJ)": -114.0, "r²SCAN-D4": -137.8, "LC-ωPBE-D3(BJ)": -137.3, "ωB97M-V in C-PCM": -191.9}, "energy_without_thermal_terms_by_ωB97M-V_kJ_per_mol": -232.7, "centre": "Hf6", "centre's_charge": 1.72, "centre's_neighbours": [{"atoms": "Hf6–O5", "group": "O(Hf), which leaves", "length_ang": 1.95, "bond_order": 0.99, "charge": -0.85, "hydrogen_bonds_accepted": 0}, {"atoms": "Hf6–O7", "group": "OH₂", "length_ang": 2.282, "bond_order": 0.35, "charge": -0.73, "hydrogen_bonds_accepted": 0, "angle_from_the_leaving_atom": 95}, {"atoms": "Hf6–O8", "group": "OH", "length_ang": 2.056, "bond_order": 0.71, "charge": -0.86, "hydrogen_bonds_accepted": 1, "angle_from_the_leaving_atom": 96}, {"atoms": "Hf6–O9", "group": "OH₂", "length_ang": 2.376, "bond_order": 0.26, "charge": -0.71, "hydrogen_bonds_accepted": 0, "angle_from_the_leaving_atom": 176}, {"atoms": "Hf6–F11", "group": "F", "length_ang": 2.025, "bond_order": 0.62, "charge": -0.61, "hydrogen_bonds_accepted": 0, "angle_from_the_leaving_atom": 103}, {"atoms": "Hf6–O15", "group": "OH", "length_ang": 2.072, "bond_order": 0.66, "charge": -0.88, "hydrogen_bonds_accepted": 1, "angle_from_the_leaving_atom": 95}]}, {"point": "saddle 4", "what": "Between the two ends of its descents, H26 moves from N12 to O5.", "unstable_mode_per_cm": "740i", "that_mode_mostly_changes": ["N12–H26", "O5–H26"], "free_energy_at_25_C_kJ_per_mol": {"ωB97M-V": -130.4, "PBE0-D3(BJ)": -104.4, "r²SCAN-D4": -130.9, "LC-ωPBE-D3(BJ)": -131.9, "ωB97M-V in C-PCM": -174.5}, "energy_without_thermal_terms_by_ωB97M-V_kJ_per_mol": -198.8, "centre": "Hf6", "centre's_charge": 1.75, "centre's_neighbours": [{"atoms": "Hf6–O5", "group": "OH(Hf), which leaves", "length_ang": 2.09, "bond_order": 0.59, "charge": -0.85, "hydrogen_bonds_accepted": 0}, {"atoms": "Hf6–O7", "group": "OH", "length_ang": 2.123, "bond_order": 0.56, "charge": -0.87, "hydrogen_bonds_accepted": 1, "angle_from_the_leaving_atom": 94}, {"atoms": "Hf6–O8", "group": "OH", "length_ang": 2.081, "bond_order": 0.65, "charge": -0.85, "hydrogen_bonds_accepted": 1, "angle_from_the_leaving_atom": 92}, {"atoms": "Hf6–O9", "group": "OH", "length_ang": 2.045, "bond_order": 0.77, "charge": -0.91, "hydrogen_bonds_accepted": 0, "angle_from_the_leaving_atom": 91}, {"atoms": "Hf6–F10", "group": "F", "length_ang": 2.032, "bond_order": 0.62, "charge": -0.61, "hydrogen_bonds_accepted": 0, "angle_from_the_leaving_atom": 164}, {"atoms": "Hf6–O14", "group": "OH₂", "length_ang": 2.283, "bond_order": 0.35, "charge": -0.73, "hydrogen_bonds_accepted": 0, "angle_from_the_leaving_atom": 79}], "other_changing_bonds": [{"atoms": "O5–H26", "length_ang": 1.165, "bond_order": 0.45}, {"atoms": "N12–H26", "length_ang": 1.351, "bond_order": 0.38}]}, "intermediate 1", "saddle 1", "intermediate 2", "saddle 2", "the products' complex"], "barrier_at_25_C_kJ_per_mol": {"ωB97M-V": 52.7, "PBE0-D3(BJ)": 50.9, "r²SCAN-D4": 47.0, "LC-ωPBE-D3(BJ)": 52.1, "ωB97M-V in C-PCM": 53.6}}, "other_minima": [{"point": "intermediate 4", "what": "an intermediate with the bond whole, and a new group other than water on the metal", "molecules": "Hf₂H₁₁O₉F₂⁻ + NH₄⁺ + H₂O", "free_energy_at_25_C_kJ_per_mol": {"ωB97M-V": -175.4, "PBE0-D3(BJ)": -143.0, "r²SCAN-D4": -167.7, "LC-ωPBE-D3(BJ)": -169.7, "ωB97M-V in C-PCM": -238.2}, "energy_without_thermal_terms_by_ωB97M-V_kJ_per_mol": -265.8, "centre": "Hf6", "centre's_charge": 1.72, "centre's_neighbours": [{"atoms": "Hf6–O5", "group": "O(Hf), which leaves", "length_ang": 1.986, "bond_order": 0.84, "charge": -0.89, "hydrogen_bonds_accepted": 0}, {"atoms": "Hf6–O7", "group": "OH₂", "length_ang": 2.327, "bond_order": 0.31, "charge": -0.73, "hydrogen_bonds_accepted": 0, "angle_from_the_leaving_atom": 86}, {"atoms": "Hf6–O8", "group": "OH", "length_ang": 2.096, "bond_order": 0.62, "charge": -0.88, "hydrogen_bonds_accepted": 1, "angle_from_the_leaving_atom": 90}, {"atoms": "Hf6–O9", "group": "OH", "length_ang": 2.055, "bond_order": 0.72, "charge": -0.86, "hydrogen_bonds_accepted": 1, "angle_from_the_leaving_atom": 92}, {"atoms": "Hf6–F10", "group": "F", "length_ang": 2.071, "bond_order": 0.53, "charge": -0.61, "hydrogen_bonds_accepted": 1, "angle_from_the_leaving_atom": 90}, {"atoms": "Hf6–F11", "group": "F", "length_ang": 2.055, "bond_order": 0.57, "charge": -0.64, "hydrogen_bonds_accepted": 0, "angle_from_the_leaving_atom": 171}]}], "ways_into_side_wells": [{"from": "intermediate 2", "to": "intermediate 4", "point": "saddle 5", "what": "Between the two ends of its descents, H25 moves from O5 to O15 and H31 moves from O15 to O9.", "unstable_mode_per_cm": "633i", "that_mode_mostly_changes": ["O15–H25", "O5–H25", "O15–H31"], "free_energy_at_25_C_kJ_per_mol": {"ωB97M-V": -148.7, "PBE0-D3(BJ)": -124.0, "r²SCAN-D4": -152.0, "LC-ωPBE-D3(BJ)": -150.7, "ωB97M-V in C-PCM": -193.4}, "energy_without_thermal_terms_by_ωB97M-V_kJ_per_mol": -230.7, "centre": "Hf6", "centre's_charge": 1.8, "centre's_neighbours": [{"atoms": "Hf6–O5", "group": "OH(Hf), which leaves", "length_ang": 2.097, "bond_order": 0.59, "charge": -0.86, "hydrogen_bonds_accepted": 0}, {"atoms": "Hf6–O7", "group": "OH", "length_ang": 2.065, "bond_order": 0.68, "charge": -0.85, "hydrogen_bonds_accepted": 1, "angle_from_the_leaving_atom": 94}, {"atoms": "Hf6–O8", "group": "OH", "length_ang": 2.114, "bond_order": 0.56, "charge": -0.85, "hydrogen_bonds_accepted": 2, "angle_from_the_leaving_atom": 85}, {"atoms": "Hf6–O9", "group": "OH₂", "length_ang": 2.251, "bond_order": 0.39, "charge": -0.77, "hydrogen_bonds_accepted": 0, "angle_from_the_leaving_atom": 81}, {"atoms": "Hf6–F10", "group": "F", "length_ang": 2.025, "bond_order": 0.62, "charge": -0.61, "hydrogen_bonds_accepted": 0, "angle_from_the_leaving_atom": 95}, {"atoms": "Hf6–F11", "group": "F", "length_ang": 2.021, "bond_order": 0.64, "charge": -0.6, "hydrogen_bonds_accepted": 0, "angle_from_the_leaving_atom": 166}], "other_changing_bonds": [{"atoms": "O5–H25", "length_ang": 1.128, "bond_order": 0.49}, {"atoms": "O9–H31", "length_ang": 1.091, "bond_order": 0.55}, {"atoms": "O15–H25", "length_ang": 1.326, "bond_order": 0.33}, {"atoms": "O15–H31", "length_ang": 1.379, "bond_order": 0.29}]}], "net_reaction": {"about": "That bond's reaction with the neutral reagent, between separate molecules in the continuum with no explicit water, each at 1 mol/L but for water, which is pure. Against eight measured equilibria, ωB97M-V's net reactions are 28 kJ/mol (109%) too favourable for the four in which HF replaces a borate's OH, and 6 (47%) off on average for the rest. Against the NBS tables (Wagman et al., J. Phys. Chem. Ref. Data 11, Suppl. 2, 1982), ωB97M-V in SMD hydrates a lone HF 14 kJ/mol (43%) too weakly, and a water 4 kJ/mol (16%) too strongly, which by itself makes the side with HF too high.", "smiles": "F + [OH][Hf]([OH])([OH])[O][Hf]([OH])([OH])[OH] >> [OH][Hf]([OH])([OH])[F] + [OH][Hf]([OH])([OH])[OH]", "free_energy_at_25_C_kJ_per_mol": {"ωB97M-V": -49.7, "PBE0-D3(BJ)": -47.3, "r²SCAN-D4": -50.1, "LC-ωPBE-D3(BJ)": -52.9, "CCSD(T)": -40.8, "ωB97M-V in C-PCM": -46.7}, "energy_without_thermal_terms_by_ωB97M-V_kJ_per_mol": -29.5}, "other_saddles_or_held_points": {"about": "These are the structures' own B3LYP-D4 energies, with no thermal terms, above the reactants' complex. None is on the paths above.", "list": [{"between": ["the products' complex", "an intermediate with the bond whole, and a new group other than water on the metal"], "is_a_saddle": true, "energy_kJ_per_mol": -16.7, "changing_bonds_ang": ["O–Hf 3.03"]}, {"between": ["intermediate 2", "an intermediate with the bond whole, and a new group other than water on the metal"], "is_a_saddle": true, "energy_kJ_per_mol": -11.2, "changing_bonds_ang": ["O–H 1.27", "O–H 1.06", "O–H 1.16", "O–H 1.44"]}, {"between": ["intermediate 4", "intermediate 3"], "is_a_saddle": true, "energy_kJ_per_mol": -1.1, "changing_bonds_ang": ["Hf–F 2.80"]}, {"between": ["the products' complex", "intermediate 1"], "is_a_saddle": true, "energy_kJ_per_mol": 3.5, "changing_bonds_ang": ["O–Hf 3.30"]}]}, "starts_in_the_search": 8784, "series": ["M(OH)₃–OM(OH)₃, in which what changes is the element M", "Hf(OH)₃ bound to a metal through O, in which what changes is the group that leaves", "Hf(OH)₃–OHf(OH)₃ with each etchant"], "structures_ang": {"the separate cluster": ["O -1.800 1.002 2.934", "Hf -0.548 -0.175 1.911", "O -1.511 -1.560 0.855", "O 0.728 -0.978 3.224", "O 0.408 0.819 0.498", "Hf 0.603 0.547 -1.441", "O 2.437 0.015 -1.981", "O -0.698 -0.933 -1.832", "O 0.066 2.229 -2.377", "H -2.575 1.449 2.565", "H -1.360 -1.530 -0.115", "H 1.362 -1.684 3.034", "H 3.184 -0.222 -1.414", "H -0.691 -1.492 -2.621", "H 0.396 2.512 -3.241"], "the reactants' complex": ["O 0.025 0.399 -2.979", "Hf 0.911 -1.530 -2.153", "O 2.052 -0.112 -1.179", "O 0.300 -2.222 -3.957", "O -0.441 -1.941 -0.786", "Hf -1.012 -1.470 1.064", "O -1.307 -0.168 2.933", "O 0.922 -0.316 1.205", "O -1.866 0.461 0.235", "F -0.627 2.074 -1.233", "F 0.436 1.645 2.801", "N 0.745 3.274 0.717", "O 2.287 -3.005 -1.938", "O -2.903 -2.151 1.167", "O -0.264 -2.986 2.154", "H -0.231 1.115 -2.304", "H 2.194 0.789 -1.499", "H 0.047 -1.722 -4.744", "H -0.662 0.615 2.990", "H 0.903 0.495 1.784", "H -2.440 0.986 0.812", "H -0.709 0.319 -3.607", "H 1.745 3.332 0.498", "H 0.390 4.222 0.877", "H 0.672 -3.184 2.292", "H 0.231 2.832 -0.091", "H -1.266 -0.634 3.783", "H 1.404 -0.117 0.349", "H 2.911 -3.044 -1.199", "H 0.609 2.685 1.585", "H -1.362 1.116 -0.355", "H -3.694 -1.757 0.777"], "held point 1": ["O 1.156 -0.455 -1.642", "Hf -0.943 -1.228 -1.500", "O -0.897 -1.467 -3.488", "O -2.864 -1.763 -1.253", "O -0.719 -0.363 0.477", "Hf 0.496 -0.454 2.231", "O -0.217 1.379 2.650", "O 1.108 -2.389 1.272", "O 2.443 -0.074 2.522", "F 2.350 0.923 0.017", "F -1.662 2.093 0.314", "N 0.821 3.070 -0.110", "O -0.126 -3.017 -0.879", "O -0.190 -1.464 3.809", "O -1.541 0.946 -1.934", "H 1.676 -0.512 -2.455", "H -0.567 -0.938 -4.225", "H -3.334 -1.810 -0.409", "H -0.846 1.840 2.066", "H 0.653 -2.718 0.417", "H 2.794 0.355 1.712", "H 2.057 -2.571 1.192", "H 0.901 3.504 -1.035", "H -0.170 2.758 0.051", "H 1.083 3.762 0.599", "H 1.468 2.232 -0.050", "H -1.159 0.528 0.498", "H -0.696 -3.789 -0.757", "H -2.307 1.072 -2.514", "H -0.757 -1.066 4.484", "H 1.677 0.106 -0.953", "H -1.687 1.511 -1.109"], "intermediate 1": ["O -0.811 1.589 -2.243", "Hf -0.246 -0.624 -2.153", "O -1.720 -1.115 -3.420", "O 0.267 -2.519 -1.550", "O 1.085 0.084 -0.577", "Hf 1.558 -0.401 1.504", "O 2.113 -1.326 3.215", "O 1.816 -2.449 0.514", "O -0.468 -0.834 1.728", "F 3.475 -0.021 0.946", "F -2.464 1.969 -0.409", "N -1.328 2.482 1.943", "O 1.134 -0.272 -3.570", "O 1.249 1.501 2.199", "O -1.751 -0.525 -0.476", "H -1.127 1.910 -3.101", "H -2.668 -1.276 -3.343", "H -0.303 -3.288 -1.682", "H 2.701 -2.082 3.341", "H 1.689 -3.219 1.088", "H -0.775 -1.551 2.298", "H 1.209 -2.574 -0.294", "H -0.334 2.130 2.006", "H -1.751 2.286 0.993", "H -1.344 3.490 2.123", "H -1.890 2.016 2.662", "H 1.723 0.725 -0.927", "H 1.993 0.163 -3.493", "H -1.303 -0.691 0.425", "H 1.938 2.180 2.188", "H -1.500 1.864 -1.544", "H -2.168 0.378 -0.393"], "saddle 1": ["O -1.594 2.783 1.905", "Hf -1.618 0.840 1.380", "O -3.404 0.461 2.216", "O -0.430 0.028 2.840", "O 0.142 0.896 0.122", "Hf 0.875 0.128 -1.779", "O 0.325 -1.730 -0.917", "O 2.981 -0.896 -1.765", "O 1.942 1.798 -2.231", "F 2.683 0.272 0.386", "F 0.894 -0.722 -3.610", "N 1.435 -1.686 1.687", "O -2.631 1.368 -0.585", "O -0.947 0.868 -2.413", "O -1.812 -1.225 0.427", "H -0.969 3.451 1.592", "H -3.994 -0.303 2.205", "H -0.805 -0.194 3.704", "H 0.396 -2.537 -1.444", "H 3.208 -0.507 -0.868", "H 2.896 1.927 -2.156", "H 3.611 -0.524 -2.402", "H 0.987 0.940 0.616", "H 1.858 -2.451 2.217", "H 2.143 -0.988 1.361", "H 0.723 -1.166 2.256", "H -2.950 2.281 -0.654", "H -2.011 1.202 -1.390", "H -1.023 -1.509 -0.154", "H -1.269 0.638 -3.295", "H 0.979 -2.022 0.816", "H -2.621 -1.422 -0.068"], "intermediate 2": ["O -0.437 2.148 1.882", "Hf -1.485 0.532 1.151", "O -2.315 1.366 -0.479", "O -2.997 0.586 2.426", "O 0.329 0.138 0.072", "Hf 0.773 -0.396 -2.002", "O 2.054 -1.736 -1.047", "O 1.169 -2.661 1.310", "O 1.397 -0.887 -3.860", "F 2.087 1.200 -1.836", "F -0.590 1.011 -2.648", "N 1.242 3.175 -0.054", "O -0.402 -0.928 2.550", "O -0.846 -1.737 -1.896", "O -2.157 -1.454 0.265", "H -0.835 2.763 2.514", "H -1.811 1.332 -1.316", "H -3.534 0.436 3.209", "H 2.562 -2.379 -1.561", "H 1.531 -2.328 0.435", "H 2.109 -1.450 -4.189", "H 1.943 -2.935 1.824", "H 1.125 0.151 0.622", "H 2.052 3.642 0.365", "H 0.612 2.795 0.708", "H 1.568 2.410 -0.683", "H -0.944 -1.415 3.190", "H 0.208 -1.598 2.109", "H -1.658 -1.628 -0.624", "H -1.457 -1.779 -2.646", "H 0.722 3.862 -0.611", "H -2.016 -2.236 0.819"], "saddle 2": ["O -0.071 -1.885 0.529", "Hf 1.937 -0.802 0.675", "O 2.393 -1.460 -1.224", "O 3.594 0.226 1.192", "O 0.895 0.762 -0.301", "Hf -1.955 1.482 -0.024", "O -1.561 0.773 1.907", "O -0.156 2.817 0.707", "O -1.722 -0.482 -0.842", "F -1.439 2.230 -1.832", "F -2.835 3.246 0.488", "N 0.113 -1.196 -2.791", "O 0.826 0.047 2.459", "O 2.507 -2.463 1.686", "O -3.913 0.926 -0.202", "H -0.798 -1.360 0.037", "H 2.871 -2.294 -1.337", "H 3.749 1.163 1.012", "H 0.539 2.173 0.361", "H -0.043 3.649 0.224", "H -0.462 -2.234 1.343", "H -0.136 0.361 2.269", "H -0.636 -0.893 -2.111", "H -0.165 -2.069 -3.250", "H 0.246 -0.475 -3.506", "H 1.014 -1.340 -2.259", "H -2.138 0.059 2.216", "H 1.271 0.763 2.938", "H 2.080 -3.318 1.823", "H 1.110 0.937 -1.227", "H -2.556 -0.943 -1.008", "H -4.559 1.601 0.049"], "the products' complex": ["O 0.395 -1.658 -0.703", "Hf 2.320 -0.507 -0.461", "O 3.290 -1.809 -1.654", "O 4.001 0.525 -0.059", "O 1.423 0.650 -1.968", "Hf -2.579 1.173 -0.570", "O -1.320 0.912 1.114", "O -0.765 1.952 -1.724", "O -1.881 -0.688 -1.226", "F -3.635 1.392 -2.284", "F -2.755 3.160 -0.208", "N -0.307 -1.383 2.380", "O 1.243 1.142 0.740", "O 2.225 -1.597 1.325", "O -4.203 0.593 0.495", "H -0.535 -1.263 -0.917", "H 2.900 -2.569 -2.107", "H 4.107 1.361 0.414", "H 0.115 1.428 -1.819", "H -0.530 2.886 -1.617", "H 0.262 -2.495 -0.236", "H 1.596 1.242 1.637", "H 0.690 -1.484 2.032", "H -0.835 -2.235 2.166", "H -0.313 -1.240 3.395", "H -0.759 -0.562 1.905", "H -1.519 1.466 1.884", "H 0.234 1.088 0.850", "H 2.943 -1.464 1.961", "H 1.449 0.282 -2.863", "H -2.136 -1.015 -2.101", "H -5.122 0.717 0.221"], "saddle 3": ["O -1.484 -0.904 -2.167", "Hf -1.624 -1.364 -0.160", "O -3.594 -0.929 0.064", "O -1.911 -3.371 -0.405", "O -0.797 0.401 0.445", "Hf 0.473 1.826 0.721", "O 0.321 2.815 -1.074", "O 2.707 2.116 0.331", "O -0.399 3.165 1.895", "F 2.201 -0.065 -0.736", "F 0.205 -0.930 3.607", "N 0.686 0.630 -2.867", "O -1.479 -1.901 2.052", "O 1.460 0.669 2.310", "O 0.614 -1.965 -0.170", "H -1.840 -1.511 -2.831", "H -3.935 -0.026 0.113", "H -1.385 -4.130 -0.125", "H -0.516 3.257 -1.281", "H 2.931 2.840 -0.277", "H -1.157 3.003 2.473", "H 2.840 1.257 -0.175", "H 1.444 0.243 -2.267", "H 0.489 1.573 -2.476", "H -0.169 0.026 -2.734", "H 0.964 0.680 -3.850", "H -0.788 -1.509 2.695", "H -1.597 -2.833 2.289", "H 2.264 0.951 2.770", "H 0.933 -0.027 2.903", "H 0.861 -2.747 -0.684", "H 1.281 -1.241 -0.388"], "intermediate 3": ["O -1.200 1.115 -2.251", "Hf 0.801 0.867 -1.847", "O 1.477 2.758 -2.140", "O 1.334 0.272 -3.737", "O 0.531 0.969 0.167", "Hf -0.134 0.039 1.746", "O 1.603 -1.438 1.846", "O -1.776 1.246 2.022", "O -0.933 -1.226 3.592", "F 2.627 -2.139 -0.335", "F 0.936 0.859 3.257", "N -3.145 1.389 -0.364", "O 2.946 0.200 -1.254", "O 0.395 -1.407 -1.525", "O -1.079 -1.465 0.678", "H -1.531 1.036 -3.157", "H 1.517 3.413 -1.430", "H 1.555 -0.601 -4.085", "H 2.325 -1.204 2.448", "H -2.338 1.160 2.805", "H -1.231 -2.135 3.423", "H 3.574 0.192 -1.993", "H -2.411 1.287 -1.124", "H -3.822 0.624 -0.438", "H -1.278 -2.342 1.031", "H -2.677 1.356 0.583", "H 2.034 -1.751 0.977", "H 2.947 -0.735 -0.871", "H 1.222 -1.836 -1.181", "H -3.640 2.278 -0.477", "H -0.383 -1.272 4.391", "H -0.245 -1.509 -0.757"], "saddle 4": ["O -1.455 -1.777 0.781", "Hf -1.780 0.442 0.459", "O -2.263 -0.132 -1.626", "O -3.631 0.008 1.123", "O 0.176 0.481 -0.240", "Hf 1.344 -0.793 -1.416", "O 0.508 -2.557 -0.583", "O -0.150 -0.939 -2.856", "O 2.305 0.808 -2.251", "F 2.847 -1.968 -2.113", "F 1.391 -0.297 2.639", "N 1.444 2.477 0.620", "O -0.833 0.627 2.420", "O 2.607 -0.701 0.484", "O -2.107 2.403 0.206", "H -2.218 -2.363 0.667", "H -1.469 -0.480 -2.180", "H -4.102 -0.791 1.388", "H -0.662 -2.179 0.244", "H -0.044 -0.417 -3.665", "H 3.144 0.794 -2.729", "H 2.119 -0.545 1.368", "H 2.422 2.235 0.795", "H 1.432 3.256 -0.043", "H 1.046 2.812 1.500", "H 0.761 1.407 0.157", "H -1.348 0.414 3.213", "H 0.142 0.218 2.535", "H 3.252 -1.408 0.635", "H -3.017 -0.723 -1.781", "H 1.057 -3.208 -0.125", "H -2.918 2.898 0.376"], "intermediate 4": ["O -2.277 -2.723 -0.973", "Hf -0.841 -1.308 -0.640", "O 0.532 -2.427 0.436", "O -1.924 -0.948 1.364", "O 0.033 0.430 -0.219", "Hf 0.980 1.394 1.236", "O 1.942 -0.660 1.759", "O -0.478 0.782 2.611", "O 0.109 3.183 0.723", "F 2.657 1.559 0.031", "F 2.131 2.113 2.780", "N 2.694 -0.404 -1.951", "O -2.429 0.151 -1.425", "O 0.168 -1.447 -2.432", "O -2.295 2.639 -0.445", "H -3.233 -2.825 -0.909", "H 0.262 -3.201 0.949", "H -2.140 -1.722 1.904", "H 2.884 -0.772 1.560", "H 1.454 -1.408 1.280", "H 0.148 3.964 1.293", "H -3.362 -0.112 -1.440", "H 1.735 -0.795 -2.171", "H 3.287 -1.156 -1.585", "H -2.455 3.322 -1.114", "H 3.124 -0.036 -2.806", "H 0.136 -2.249 -2.971", "H -0.276 0.642 3.546", "H -1.395 -0.303 1.952", "H 2.634 0.354 -1.238", "H -1.419 2.874 -0.033", "H -2.387 1.089 -1.074"], "saddle 5": ["O -1.547 -2.716 -2.138", "Hf -0.379 -1.168 -1.537", "O 0.895 -2.737 -0.466", "O -1.629 -1.390 0.391", "O 0.809 0.132 -0.378", "Hf 1.412 0.267 1.625", "O 1.531 -1.780 1.868", "O -0.654 0.328 2.069", "O 1.387 2.463 1.129", "F 3.391 0.352 1.209", "F 1.783 0.849 3.524", "N -1.797 2.060 0.193", "O -1.580 0.420 -2.030", "O 0.810 -1.182 -3.165", "O 1.283 2.338 -1.316", "H -2.173 -3.243 -1.626", "H 0.498 -3.618 -0.390", "H -1.686 -2.281 0.767", "H 2.342 -2.186 2.205", "H 1.170 -2.452 0.469", "H 2.110 3.013 1.464", "H -2.408 0.287 -2.513", "H -1.208 2.890 0.076", "H -2.756 2.356 0.396", "H 0.989 1.109 -0.913", "H -1.772 1.483 -0.691", "H 1.071 -1.964 -3.668", "H -0.982 0.367 2.978", "H -1.322 -0.777 1.136", "H -1.420 1.478 0.981", "H 1.349 2.568 0.043", "H 0.483 2.733 -1.690"]}, "run_times": ["search by a learned potential (OrbMol-v2) plus a model of solvation (32 atoms): 1,184 s on 32 vCPUs (Intel Xeon).", "convergence of saddles, with the descents to their ends, by B3LYP-D4 in C-PCM water, in PySCF, 20 runs (32 atoms): 878 to 2,109 s each on 16 vCPUs (AMD EPYC, Intel Xeon).", "relaxation of the lowest candidates by B3LYP-D4 in C-PCM water, in PySCF, 13 runs (32 atoms): 99 to 1,067 s each on 16 vCPUs (AMD EPYC, Intel Xeon).", "search by a learned potential (OrbMol-v2) plus a model of solvation, 6 runs (15 to 32 atoms): 150 to 2,911 s each on 16 vCPUs (AMD EPYC, Intel Xeon).", "vibrations by B3LYP-D4 in C-PCM water, in PySCF, 15 runs (32 atoms): 1,203 to 2,786 s each on 32 vCPUs (AMD EPYC, Intel Xeon).", "def2-TZVPD single points in PySCF, in four functionals in SMD water, and in ωB97M-V also in C-PCM and a vacuum, 29 runs (32 atoms): 1,041 to 2,000 s each on 8 vCPUs (AMD EPYC, Intel Xeon).", "relaxed scan of a bond by B3LYP-D4 in C-PCM water, in PySCF (32 atoms): 1,430 s on 16 vCPUs (AMD EPYC).", "relaxation of the lowest candidates by B3LYP-D4 in C-PCM water, in PySCF (15 atoms): 427 s on 8 vCPUs (AMD EPYC).", "vibrations by B3LYP-D4 in C-PCM water, in PySCF, 3 runs (15 to 17 atoms): 160 to 311 s each on 16 vCPUs (AMD EPYC).", "relaxation of the lowest candidates by B3LYP-D4 in C-PCM water, in PySCF, 6 runs (2 to 17 atoms): 12 to 290 s each on 4 vCPUs (AMD EPYC).", "def2-TZVPD single points in PySCF, in four functionals in SMD water, and in ωB97M-V also in C-PCM and a vacuum, 6 runs (2 to 17 atoms): 11 to 422 s each on 4 vCPUs (AMD EPYC).", "search by a learned potential (OrbMol-v2) plus a model of solvation, 3 runs (2 to 9 atoms): 11 to 290 s each on 4 vCPUs (AMD EPYC).", "vibrations by B3LYP-D4 in C-PCM water, in PySCF, 3 runs (2 to 9 atoms): 7 to 174 s each on 4 vCPUs (AMD EPYC)."]}